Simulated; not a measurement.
{"formula": "AgZnSb", "space_group": "C2/m", "property": "Mössbauer parameters", "of": {"nucleus": "121Sb"}, "method": {"name": "r²SCAN", "program": "dft", "known_error": "In our tests its isomer shifts missed 16 measured ones by 0.5 mm/s on average, and its quadrupole couplings missed 83 measured ones of various elements, three of them Sb's, by 10% in the median."}, "notes": ["The parameters are for atoms at rest. Velocities are for the γ ray of 37.13 keV. The coupling is eQVzz, for the ground level's tabulated quadrupole moment Q of −543 mb (Stone, IAEA, INDC(NDS)-0833, 2021).", "The isomer shift is against InSb, from the density at the nucleus by a straight line that is fitted to the measured shifts of 16 sites. In our tests that line put InSb itself at +0.47 mm/s, and not at zero. How well it ranks similar crystals hasn't been tested.", "Spin–orbit coupling is left out, which can move the gradients at and beside Sb. In our tests it moved some heavy elements' by next to nothing, and Bi's in Bi₂Se₃ by over half."], "values": {"sites": {"Sb": {"isomer_shift_mm_per_s": 0.09, "quadrupole_coupling_mm_per_s": 4.53, "Vzz_1e21_V_per_m2": -10.3, "asymmetry": 0.12, "Vzz_axis": "at 50° to its shortest bond (to Zn)"}}}, "structure": {"cell": {"a": 7.904, "b": 4.801, "c": 7.437, "beta": 105.93}, "sites": [["Ag", "4i", 0.1963, 0, 0.062], ["Zn", "4i", 0.0626, 0, 0.3561], ["Sb", "4i", 0.2948, 0, 0.7188]], "relaxed_in": "r²SCAN", "starting_structure": "a calculated one from the Alexandria database"}, "ground_state": {"method": "r²SCAN", "program": "dft", "energy_above_hull_meV_per_atom": 78, "magnetic_order": "none"}, "notes_on_the_results": {"notes": ["By Löwdin's projections, Sb's valence shell holds 1.81 s and 4.25 p electrons, of which the p orbital along the axis of Vzz holds 1.49 electrons, and the two across it 1.38 each on average. These counts move charge from anions to cations, so they compare only between sites with like neighbours, and to about 0.03 electron. In our tests an imbalance of under 0.2 electron followed the gradient poorly. In a few test crystals an s electron was worth about −19 mm/s of shift, and a p electron +1."]}, "run_times": {"this_property": ["r²SCAN single point with electric field gradients, 2 runs (6 atoms): 15 s (1,400 k-points) and 43 s (3,249 k-points) on 16 vCPUs (Intel Xeon).", "r²SCAN single point (6 atoms, 726 k-points): 43 s on 4 vCPUs (Intel Xeon).", "Together these used 18 vCPU-minutes."]}}